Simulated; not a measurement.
{"formula": "LuAlO3", "space_group": "R-3c", "property": "effective masses", "method": {"name": "r²SCAN without spin–orbit coupling or phonons, as the bare bands' conductivity masses, averaged over each edge's carriers at 300 K", "program": "The DFT code and BoltzTraP2 26.3.1", "known_error": "In our tests against HSE06 with spin–orbit coupling, r²SCAN's mean masses were 8% off for the electrons of 12 semiconductors and 13% off for the holes of nine, which were mostly too light."}, "notes": ["A carrier's mass is the harmonic mean over directions.", "The distance to the next band is the least at one k-point, among the states within 0.1 eV of the edge.", "r²SCAN puts lutetium's filled 4f level too high, so it may form the valence top here or mix into it, where a real crystal's doesn't.", "The remaining notes are on the crystal's structure and ground state.", "The gap in r²SCAN is typically 20 to 30% too narrow, by our tests."], "caution": "The crystal's structure or ground state is in some doubt; see the notes after the results.", "values": {"electron_mass_mₑ": 0.45, "electron_masses_by_direction_mₑ": {"in the ab plane": 0.55, "along c": 0.33}, "electron_density_of_states_mass_mₑ": 0.44, "effective_density_of_conduction_states_at_300_K_per_cm3": 7.4e+18, "conduction_bottom_at": "Γ", "distance_to_the_next_conduction_band_eV": 0.1, "hole_mass_mₑ": 1.1, "hole_masses_by_direction_mₑ": {"in the ab plane": 3.3, "along c": 0.5}, "hole_density_of_states_mass_mₑ": 1.7, "effective_density_of_valence_states_at_300_K_per_cm3": 5.4e+19, "valence_top_at": "Γ", "distance_to_the_next_valence_band_eV": 0.3}, "structure": {"cell": {"a": 5.225, "c": 12.522}, "sites": [["Lu", "6a", 0, 0, 0.25], ["Al", "6b", 0, 0, 0], ["O", "18e", 0.4168, 0, 0.25]], "relaxed_in": "r²SCAN", "starting_structure": "a calculated one from the Open Quantum Materials Database"}, "ground_state": {"method": "r²SCAN", "program": "dft", "energy_above_hull_meV_per_atom": 63, "magnetic_order": "none"}, "notes_on_the_results": {"notes": ["The remaining notes are on the crystal's structure and ground state.", "Another structure of this formula, one from the Materials Project in space group Pnma, lies 55 meV per atom below the crystal."]}, "run_times": {"this_property": ["r²SCAN single point with band energies, 3 runs (10 atoms, 108 k-points): from 6 s (bands at 65 k-points) to 10 s (bands at 119 k-points) on 4 vCPUs (AMD EPYC), summing to 25 s.", "r²SCAN single point with band energies, 3 runs (10 atoms, 108 k-points): from 5 s (bands at 320 k-points) to 7 s (bands at 261 k-points) on 16 vCPUs (AMD EPYC), summing to 17 s.", "BoltzTraP2, band interpolation and Boltzmann transport (10 atoms, 7 bands, 596 irreducible k-points): 34 s on 4 vCPUs (AMD EPYC).", "Together these used 8.5 vCPU-minutes."]}}